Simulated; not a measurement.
{"formula": "Zr7Bi2", "space_group": "P-62m", "property": "electric field gradients and quadrupole couplings", "method": {"name": "r²SCAN", "program": "dft", "known_error": "In our tests on 74 crystals, 83 quadrupole couplings of various elements lay typically 10% from the measured ones, and within 25% four times in five, though small ones can be far off."}, "notes": ["The gradients are for atoms at rest. Vzz is the tensor's principal value of largest size. A coupling is the size of eQVzz/h, for the isotope's tabulated quadrupole moment Q (Stone, IAEA, INDC(NDS)-0833, 2021, and for Bi arXiv:2503.19488). A site's number counts its element's sites in the structure's order. The gradients are calculated with harder PAW data than usual, which can change the gradients at elements other than Bi by about a tenth.", "Spin–orbit coupling is left out, which can move the gradients at and beside Bi. In our tests it moved some heavy elements' by next to nothing, and Bi's in Bi₂Se₃ by over half."], "caution": "Some of these results are doubtful; see the notes after them.", "values": {"sites": {"Zr1": {"Vzz_1e21_V_per_m2": 3.9, "asymmetry": 0.0, "isotope": "91Zr", "quadrupole_coupling_size_MHz": 16.6, "highest_NQR_line_MHz": 4.99}, "Zr2": {"Vzz_1e21_V_per_m2": -7.36, "asymmetry": 0.26, "isotope": "91Zr", "quadrupole_coupling_size_MHz": 31.3, "highest_NQR_line_MHz": 9.28}, "Zr3": {"Vzz_1e21_V_per_m2": -3.9, "asymmetry": 0.06, "isotope": "91Zr", "quadrupole_coupling_size_MHz": 16.6, "highest_NQR_line_MHz": 4.98}, "Bi": {"Vzz_1e21_V_per_m2": 5.37, "asymmetry": 0.0, "Vzz_axis": "along c", "isotope": "209Bi", "quadrupole_coupling_size_MHz": 54.8, "highest_NQR_line_MHz": 9.14}}}, "structure": {"cell": {"a": 7.923, "c": 3.937}, "sites": [["Zr", "1a", 0, 0, 0], ["Zr", "3f", 0.4028, 0, 0], ["Zr", "3g", 0.7515, 0, 0.5], ["Bi", "2d", "1/3", "2/3", 0.5]], "relaxed_in": "r²SCAN", "starting_structure": "a calculated one from the Open Quantum Materials Database"}, "ground_state": {"method": "r²SCAN", "program": "dft", "energy_above_hull_meV_per_atom": 67, "magnetic_order": "none"}, "notes_on_the_results": {"notes": ["By Löwdin's projections, Bi's p orbital along the axis of Vzz holds 1.24 electrons, and the two across it 1.27 each on average. These counts move charge from anions to cations, so they compare only between sites with like neighbours, and to about 0.03 electron. In our tests an imbalance of under 0.2 electron followed the gradient poorly.", "At Zr1, Zr2 and Zr3, a coarser mesh of k-points may change the gradient by up to a quarter, or by 0.04 × 10²¹ V/m² where it is small."]}, "run_times": {"this_property": ["r²SCAN single point with electric field gradients (9 atoms, 2,541 k-points, 800 eV cutoff): 56 s on 16 vCPUs (AMD EPYC).", "r²SCAN single point with electric field gradients (9 atoms, 1,024 k-points, 800 eV cutoff): 92 s on 4 vCPUs (AMD EPYC).", "r²SCAN single point (9 atoms, 637 k-points): 33 s on 4 vCPUs (AMD EPYC).", "Together these used 23 vCPU-minutes."]}}